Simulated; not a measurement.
{"formula": "AgCu2VSe4", "space_group": "P-42m", "property": "large polarons", "method": {"name": "r²SCAN, by Fröhlich's model and Feynman's solution of it, from the band masses, the Born charges and the vibrations at Γ", "program": "dft", "known_error": "In our tests on six simple semiconductors and halides, the electrons' coupling lay within 20% of the value that follows from measurements in five (listed by Devreese, arXiv:cond-mat/0004497) and was half of it in CuCl (whose measured phonon we took from memory), and holes, edges of d or f bands and compounds of Pb, Bi or Po weren't tested."}, "notes": ["Spin–orbit coupling is left out. Where an edge is made of the levels of Se, other than s levels, it can change that carrier's mass severalfold, and the other values change with the mass.", "Masses are in electron masses, at the polar phonons' energy from each band edge, and α is the Fröhlich coupling. The model leaves out short-range forces, which can trap a carrier whatever its α.", "The remaining notes are on the crystal's structure and ground state.", "r²SCAN puts Cu's and Ag's filled d levels too high, so such a compound's gap is typically 0.6 to 1.1 eV too narrow, and can close."], "caution": "Some of these results are doubtful; see the notes after them.", "values": {"electron_frohlich_coupling": null, "electron_polaron_binding_meV": null, "electron_polaron_mass_m_e": null, "hole_frohlich_coupling": 0.214, "hole_polaron_binding_meV": 4.4, "hole_polaron_mass_m_e": 0.76, "mean_longitudinal_polar_phonon_meV": 21}, "structure": {"cell": {"a": 5.614, "c": 6.082}, "sites": [["Ag", "1a", 0, 0, 0], ["Cu", "2f", 0.5, 0, 0.5], ["V", "1c", 0, 0, 0.5], ["Se", "4n", 0.2466, 0.2466, 0.2834]], "relaxed_in": "r²SCAN", "starting_structure": "a calculated one, made by putting other elements into a structure from the Materials Project or the Crystallography Open Database and relaxing it with the learned potential PET-OMat"}, "ground_state": {"method": "r²SCAN", "program": "dft", "energy_above_hull_meV_per_atom": 0, "magnetic_order": "none"}, "notes_on_the_results": {"notes": ["ε∞ is 7.12 and ε₀ is 7.62, and 1/ε∞ − 1/ε₀, as a mean over directions, is 0.00928. The longitudinal polar modes that screen most lie between 13 and 43 meV. One mean stands for them only roughly.", "Electrons, at Z: the conductivity mass is 2.1, and α uses ⟨√m⟩² = 2.2. Summed over the polar modes, α is 0.37, and with a mean phonon of 20 meV the length √(ħ/2mω) is 9.2 Å. The polaron is bound by 7.6 meV, and its mass is 2.2. By direction and band, the masses run from about 1.6 to 4.9 or more, so one mass stands for them only roughly. None of these numbers for the electrons counts as a value, since in r²SCAN another valley at Γ, or a flat stretch of the band, lies within 0.05 eV of their edge, and the model leaves that out.", "Holes, at A: the conductivity mass is 0.73, and α uses ⟨√m⟩² = 0.76, over 2 bands. Summed over the polar modes, α is 0.21, and with a mean phonon of 21 meV the length √(ħ/2mω) is 15.5 Å. The polaron is bound by 4.4 meV, and its mass is 0.76. With the band's anisotropy, the coupling is taken to add to the polaron's mass as α = 0.25 would in a round band. By direction and band, the masses run from about 0.44 to 2.9 or more, so one mass stands for them only roughly.", "With so narrow a calculated gap, ε∞ and a light band's mass can be far off, and the polarons' values with them."]}, "run_times": {"this_property": ["r²SCAN DFPT Γ-point phonons, permittivity and Born charges with their ground state (8 atoms, 108 k-points, further k-points of its own for the field's response): 23 s on 16 vCPUs (AMD EPYC).", "r²SCAN single point with band energies, 5 runs (8 atoms, 108 k-points): from 13 s (bands at 14 k-points) to 27 s (bands at 49 k-points) on 4 vCPUs (Intel Xeon), summing to 97 s.", "Together these used 13 vCPU-minutes."]}}